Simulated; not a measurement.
{"formula": "Ca3Ga4O9", "space_group": "Cmm2", "property": "second-order optical susceptibility", "method": {"name": "r²SCAN perturbation theory to third order, for the electrons at low frequency with the ions held", "program": "The DFT code, with our own scripts for the figures over directions", "known_error": "In our tests on 17 crystals with gaps over 1.5 eV in r²SCAN, a main entry was typically 15% from the one measured with infrared light and at worst 3 times it, in NaNO₂, and small entries were far rougher."}, "notes": ["The response has local fields but no excitons, and keeps r²SCAN's own gap, which is about 3.4 eV on its k-mesh, though a mesh can miss the band edges.", "d is half of χ⁽²⁾, in Voigt's notation with x, y and z along a, b and c. Symmetry, and Kleinman's at low frequency, gives the entries that aren't listed, and all change sign in the inverted crystal.", "A powder's d is Kurtz and Perry's root mean square over orientations, which ignores phase matching. The largest d is a size, without its sign.", "Miller's ratio is the powder's d over the cube of the mean linear susceptibility.", "The remaining notes are on the crystal's structure and ground state.", "The gap in r²SCAN is typically 20 to 30% too narrow, by our tests."], "structure": {"cell": {"a": 14.346, "b": 16.776, "c": 5.309}, "sites": [["Ca", "2a", 0, 0, 0], ["Ca", "4d", 0.2401, 0, 0.0519], ["Ca", "4e", 0, 0.4022, 0.0957], ["Ca", "8f", 0.1295, 0.2097, 0.0381], ["Ga", "4d", 0.3878, 0, 0.6121], ["Ga", "4e", 0, 0.2624, 0.532], ["Ga", "8f", 0.1088, 0.0941, 0.5148], ["Ga", "8f", 0.2005, 0.3346, 0.5649], ["O", "2b", 0, 0.5, 0.7802], ["O", "4c", 0.25, 0.25, 0.761], ["O", "4d", 0.1021, 0, 0.343], ["O", "4d", 0.3914, 0, 0.2728], ["O", "4e", 0, 0.1543, 0.4038], ["O", "4e", 0, 0.2718, 0.869], ["O", "8f", 0.1006, 0.3048, 0.3645], ["O", "8f", 0.1133, 0.0899, 0.8505], ["O", "8f", 0.1697, 0.4149, 0.7782], ["O", "8f", 0.207, 0.1393, 0.3412]], "relaxed_in": "r²SCAN", "starting_structure": "a measured one from the Crystallography Open Database"}, "values": {"powder_d_pm_per_V": 0.41, "largest_d_with_pump_and_harmonic_polarised_alike_pm_per_V": 0.59, "light_polarised_for_that_d": "at θ = 60° from z and φ = 90° from x", "d_pm_per_V": {"d32": -0.59, "d33": 0.58, "d31": -0.1}, "refractive_indices_for_light_polarised": {"along a": 1.811, "along b": 1.812, "along c": 1.808}, "miller_ratio_pm_per_V": 0.035}, "ground_state": {"method": "r²SCAN", "program": "dft", "energy_above_hull_meV_per_atom": 0, "magnetic_order": "none"}, "run_times": {"this_property": ["r²SCAN DFPT Raman tensors and χ⁽²⁾ with their ground state (48 atoms, 12 k-points, 45-point k-mesh for the density and further k-points of its own for the field's response): 7.0 min on 16 vCPUs (AMD EPYC)."]}}